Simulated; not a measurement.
{"title": "On amorphous HfF₄, one Hf atom takes 1 H in exchange for the surface's halide", "sort": "ligand exchange", "process": "A model of a step in thermal atomic layer etching. Materials and reagents are varied systematically, so this pair needn't be a known or workable etch.", "surface": "amorphous HfF₄. The reacting atom is one of the top Hf atoms, chosen for its low coordination. It starts with 6 F as neighbours, of which 2 F are terminal.", "notation": "Each energy is that of its equation's right side less the left, so it's negative where energy is released. What isn't in square brackets is a gas.", "series": [{"series": "On fluorides and fluorinated surfaces, a metal atom takes 1 H in exchange for the surface's halide", "what_changes": "the surface", "here": "amorphous HfF₄"}, {"series": "On surfaces of HfF₄, a metal atom takes 1 H in exchange for the surface's halide", "what_changes": "the face or the site", "here": "amorphous HfF₄"}, {"series": "On amorphous HfF₄, one Hf atom takes 1 of an anionic ligand in exchange for the surface's halide", "what_changes": "the ligand", "here": "H"}, {"series": "On amorphous HfF₄, one Hf atom takes one H after another", "what_changes": "their number", "here": 1}], "method": {"slab": "The slab is the lowest of 16 melts that were quenched within about 25 ps by the learned potential PET-MAD with D3(BJ). Both its sides were relaxed in r²SCAN+rVV10 before its lowest atoms were held. For this record DFT relaxed all but the 41 held atoms of the slab's 105 (Hf₂₁F₈₄), in a periodic cell of 11.80 by 11.80 Å at 90° (1.39 nm²) that is 30 Å high.", "dft": "Plane-wave PAW DFT in our DFT code, with a cutoff of 570 eV (around which the plane waves fade out), the Γ point alone, Gaussian smearing of 0.02 eV and a dipole correction. Each gas is one molecule in a box, at the same cutoff. Structures were converged on r²SCAN+rVV10's own forces, to 0.03 eV/Å unless a doubt says otherwise, by our optimiser, in which a learned potential only chooses the next point. Each energy is then a single point with a search for lower electronic states, magnetic ones included. The values in HSE06-D3(BJ), rev-vdW-DF2, RPBE and ωB97M-V are such single points on r²SCAN+rVV10's structures, and not those methods' own minima or saddles. RPBE has no dispersion term, so can put a state that dispersion binds, as it does a large adsorbed molecule, far too high.", "search": "Each changed surface was searched with the potential PET-MAD-S 1.6, learned from r²SCAN without spin, with D3(BJ) added, in 144 to 480 relaxations from random starts, short hot dynamics, ligands placed anew and hops of anions. Only forms in which every ligand is whole and bonded to the reacting atom, and no other metal atom has moved by over 1.6 Å, were counted. Those counts include a deeper search, from new starts and with more moves of anions, for the surface without its Hf atom and 4 F. More starts were then made from these states' forms and their relatives' (with other ligands, or more or fewer, on this slab or a like one), and most were first relaxed and ranked with a second learned potential. Such a start led DFT to the given form of [the surface with 1 H on its Hf atom and 1 F fewer]. This record's counts and times leave out that ranking, and the starts that weren't kept. Molecules' shapes and spins were searched with the learned potential OrbMol-v2. DFT relaxed the lowest one or few of each, and its own lowest is given. A lower form may exist."}, "known_errors": ["This sort missed our check against the temperatures at which chlorosilanes and TiCl₄ begin to etch fluoride powders, which tests only an order. Over 17 cases, the energy of an atom's whole removal from one flat face in r²SCAN+rVV10 put 28 of 38 like pairs (74%) in the measured order, where the mark was 75% and chance gives 50%. Those cases rest on seven slabs, and no other ligand or sort of surface was tested.", "A search with twice the effort and another seed led DFT to a form of one of the changed surfaces over 0.1 eV lower in 11 of 46 repeated cases (by up to 1.33 eV). Those repeats were made without any deeper search. On halides, slabs with 1.5 to 2.1 times the atoms changed 12 cases' energies by 0.076 eV on average (2.1% of their mean size), and by at most 0.22. VASP, on the same structures and where it found the same total moments, changed 26 cases' energies by 0.035 eV on average (1.3% of their mean size), and by at most 0.18. A finer k-mesh changed 24 cases' energies by 0.007 eV on average (0.2% of their mean size), and by at most 0.08.", "With two or more ligands on the atom, one search alone can miss a far lower form. ", "Molecules and crystals passed our check of the changes between like cases, against measured or tabulated enthalpies, which include the vibrations that these energies lack. r²SCAN+rVV10's mean errors, with their shares of the enthalpies' mean size, were 0.17 eV (5%) for 19 sublimations of halides, 0.10 eV (9%) for 13 gaseous dimers and adducts, 0.31 eV (33%) for 9 gas reactions that each exchange two to four F for Cl (half of it from InF₃ alone) and 0.33 eV (35%) for 4 reactions that form gaseous acetylacetonates. In the first two groups its values mostly lie above the enthalpies. On r²SCAN+rVV10's structures the four shares were 4, 8, 50 and 52% in HSE06-D3(BJ); 11, 10, 39 and 46% in rev-vdW-DF2; 43, 42, 41 and 53% in RPBE; 4, 5, 35 and 24% in ωB97M-V.", "Energies are electronic ones, extrapolated to no smearing, with no zero-point, thermal or entropy terms and no spin–orbit coupling. They hold for this slab and coverage, and the slab's size wasn't varied for this case.", "These are differences between minima. No barrier was calculated, nor any decomposition of the ligands, and each gas is the one written molecule, though some would condense or form larger ones."], "doubts": ["An amorphous surface has many unlike sites, and this is one site of one small model."], "values": [{"quantity": "energy to take up the last ligand from its acid", "definition": "[the starting surface] + H₂ → [the surface with 1 H on its Hf atom and 1 F fewer] + HF", "eV": {"r²SCAN+rVV10": 1.99, "HSE06-D3(BJ)": 1.69, "rev-vdW-DF2": 1.81, "RPBE": 1.53, "ωB97M-V": 1.9}, "agreement": "The 4 methods with dispersion agree on the sign, and span 0.30 eV, or 15% of r²SCAN+rVV10's value. RPBE, without dispersion, has the same sign as r²SCAN+rVV10."}, {"quantity": "energy for the atom to leave with its ligands", "definition": "[the surface with 1 H on its Hf atom and 1 F fewer] → [the surface without its Hf atom and 4 F] + HfHF₃", "eV": {"r²SCAN+rVV10": 3.17, "HSE06-D3(BJ)": 2.99, "rev-vdW-DF2": 2.5, "RPBE": 1.16, "ωB97M-V": 3.15}, "agreement": "The 4 methods with dispersion agree on the sign, and span 0.67 eV, or 21% of r²SCAN+rVV10's value. RPBE, without dispersion, has the same sign as r²SCAN+rVV10."}, {"quantity": "energy for the atom to leave as its plain halide", "definition": "[the starting surface] → [the surface without its Hf atom and 4 F] + HfF₄", "eV": {"r²SCAN+rVV10": 3.0, "HSE06-D3(BJ)": 2.72, "rev-vdW-DF2": 2.23, "ωB97M-V": 3.05}}, {"quantity": "energy of the whole removal from this site", "definition": "[the starting surface] + H₂ → [the surface without its Hf atom and 4 F] + HfHF₃ + HF", "eV": {"r²SCAN+rVV10": 5.15, "HSE06-D3(BJ)": 4.68, "rev-vdW-DF2": 4.31, "RPBE": 2.7, "ωB97M-V": 5.05}, "agreement": "The 4 methods with dispersion agree on the sign, and span 0.84 eV, or 16% of r²SCAN+rVV10's value. RPBE, without dispersion, has the same sign as r²SCAN+rVV10."}, {"quantity": "energy to take up the last ligand from another reagent", "definition": "[the starting surface] + SiH₄ → [the surface with 1 H on its Hf atom and 1 F fewer] + SiH₃F", "eV": {"r²SCAN+rVV10": 0.83, "HSE06-D3(BJ)": 0.69, "RPBE": 0.56, "ωB97M-V": 0.8}}, {"quantity": "energy of the whole removal from this site by that reagent", "definition": "[the starting surface] + SiH₄ → [the surface without its Hf atom and 4 F] + HfHF₃ + SiH₃F", "eV": {"r²SCAN+rVV10": 4.0, "HSE06-D3(BJ)": 3.68, "rev-vdW-DF2": 3.21, "RPBE": 1.72, "ωB97M-V": 3.95}, "agreement": "The 4 methods with dispersion agree on the sign, and span 0.79 eV, or 20% of r²SCAN+rVV10's value. RPBE, without dispersion, has the same sign as r²SCAN+rVV10."}], "notes": ["In the search for the surface with 1 H on its Hf atom and 1 F fewer, the learned potential met a form 0.39 eV below the given one, in which a ligand broke up or bonded to another atom than a metal's, and which DFT didn't calculate. That potential is unreliable where electrons pass to such a metal: it put a hydride on ZrF₄ 2.2 eV lower with its H moved to an F, which in r²SCAN+rVV10 is 2.7 eV higher.", "With 1 H, 1 H lies under the surface, and no way there was calculated. So that state's energy isn't that of binding on top."], "states": {"about": "All of these are r²SCAN+rVV10's, unless a key names another method. An atom's number is its place in the cell, and a bonded neighbour is any atom within about 1.3 times the sum of the covalent radii. A slab's gap and edges are those of the whole thin slab at its k-points, surface states and underside included, so they aren't the material's own. Where a molecule has no bound empty level, its LUMO is a state of its box. The dipole is the whole cell's, and is positive where its positive end is on top. Numbers differ from state to state. Positions are those of the reacting atom, its ligands and their bonded neighbours, or of the atoms around a vacancy, with the vacuum along +z.", "each": [{"state": "the starting surface", "formula": "Hf₂₁F₈₄", "bonded_neighbours_Å": {"Hf101": "F58 1.88, F29 1.88, F81 2.06, F43 2.08, F40 2.08, F64 2.14"}, "bonds_that_tie_it_to_the_surface_Å": {"Hf101": [2.06, 2.08, 2.08, 2.14]}, "bader_charges_e": {"Hf101": 2.89}, "gap_eV": {"r²SCAN+rVV10": 6.51, "HSE06-D3(BJ)": 8.09}, "band_edges_from_the_vacuum_eV": {"r²SCAN+rVV10": {"highest_filled": -10.42, "lowest_empty": -3.9}, "HSE06-D3(BJ)": {"highest_filled": -11.54, "lowest_empty": -3.45}}, "dipole_e_Å": 0.31, "positions_Å": "F29 11.54 6.23 16.30; F40 10.16 8.56 15.70; F43 10.86 7.35 13.63; F58 8.60 5.91 16.45; F64 8.46 6.97 13.86; F81 10.44 4.86 14.20; Hf101 9.96 6.53 15.32"}, {"state": "the surface with 1 H on its Hf atom and 1 F fewer", "formula": "Hf₂₁HF₈₃", "other_starts_relaxed_by_dft_lie_higher_by_eV": [0.38, 0.39, 0.39, 0.4], "bonded_neighbours_Å": {"Hf100": "F29 1.88, F57 1.89, F80 2.04, F40 2.05, F63 2.13, H105 1.97"}, "bonds_that_tie_it_to_the_surface_Å": {"Hf100": [2.04, 2.05, 2.13]}, "ligands'_bonds_to_metal_atoms_Å": ["H: H105–Hf96 1.91, H105–Hf100 1.97"], "rise_from_its_starting_place_Å": -0.09, "bader_charges_e": {"Hf100": 2.82, "H105": -0.57}, "gap_eV": {"r²SCAN+rVV10": 5.45, "HSE06-D3(BJ)": 6.7}, "band_edges_from_the_vacuum_eV": {"r²SCAN+rVV10": {"highest_filled": -9.31, "lowest_empty": -3.87}, "HSE06-D3(BJ)": {"highest_filled": -10.12, "lowest_empty": -3.41}}, "dipole_e_Å": 0.33, "positions_Å": "F29 11.62 6.27 16.22; F40 10.19 8.58 15.61; F57 8.65 5.92 16.30; F63 8.59 7.08 13.76; F80 10.46 4.89 14.14; Hf96 12.58 7.76 12.68; Hf100 10.06 6.57 15.22; H105 11.01 7.31 13.67"}, {"state": "H₂", "formula": "H₂", "bonded_neighbours_Å": {"H1": "H2 0.74"}, "bader_charges_e": {"H1": 0.0, "H2": 0.0}}, {"state": "HF", "formula": "HF", "bonded_neighbours_Å": {"H1": "F2 0.92"}, "bader_charges_e": {"H1": 0.72, "F2": -0.72}}, {"state": "the surface without its Hf atom and 4 F", "formula": "Hf₂₀F₈₀", "other_starts_relaxed_by_dft_lie_higher_by_eV": [0.06, 0.06, 0.12, 0.28], "bonded_neighbours_Å": {"F39": "Hf86 2.06, Hf93 2.19", "F60": "Hf91 1.89", "Hf86": "F40 1.87, F39 2.06, F75 2.07, F38 2.09, F29 2.10, F41 2.11, F4 2.19", "Hf85": "F17 2.03, F23 2.03, F69 2.04, F49 2.05, F10 2.07, F77 2.08, F63 2.14", "Hf91": "F60 1.89, F30 1.95, F72 2.06, F28 2.10, F66 2.12, F59 2.15, F26 2.18", "F54": "Hf88 1.89", "F77": "Hf85 2.08, Hf99 2.17", "Hf88": "F34 1.89, F54 1.89, F79 2.11, F19 2.13, F64 2.19, F72 2.19, F8 2.30"}, "gap_eV": {"r²SCAN+rVV10": 6.17, "HSE06-D3(BJ)": 7.77}, "dipole_e_Å": 0.2, "positions_Å": "F39 10.83 -3.71 14.05; F54 17.35 -6.09 15.37; F60 8.37 -4.95 13.74; F77 12.93 -8.37 13.70; Hf85 11.38 -7.84 12.42; Hf86 11.46 -1.85 14.67; Hf88 15.67 -5.58 14.66; Hf91 7.07 -4.49 12.45"}, {"state": "HfHF₃", "formula": "HfHF₃", "bonded_neighbours_Å": {"Hf1": "H2 1.82, F5 1.88, F3 1.88, F4 1.88"}, "bader_charges_e": {"Hf1": 2.61, "H2": -0.53, "F3": -0.69, "F4": -0.69, "F5": -0.69}, "homo_lumo_gap_eV": {"r²SCAN+rVV10": 6.26, "HSE06-D3(BJ)": 7.25}, "positions_Å": "Hf1 8.22 8.26 8.28; H2 6.71 7.92 9.25; F3 9.05 6.61 7.97; F4 7.66 9.08 6.68; F5 9.29 9.41 9.32"}, {"state": "HfF₄", "formula": "HfF₄", "bonded_neighbours_Å": {"Hf1": "F5 1.89, F2 1.89, F4 1.89, F3 1.89"}, "bader_charges_e": {"Hf1": 2.78, "F5": -0.69}}, {"state": "SiH₄", "formula": "SiH₄", "bonded_neighbours_Å": {"Si1": "H2 1.48, H4 1.48, H3 1.48, H5 1.48"}, "bader_charges_e": {"Si1": 2.77, "H5": -0.69}}, {"state": "SiH₃F", "formula": "SiH₃F", "bonded_neighbours_Å": {"Si1": "H3 1.48, H2 1.48, H4 1.48, F5 1.60"}, "bader_charges_e": {"Si1": 2.96, "H4": -0.7, "F5": -0.87}}]}, "run_times": ["r²SCAN+rVV10 relaxation in our DFT code, with the learned potential PET-MAD choosing the steps, 16 runs (100 to 105 atoms): 50 to 261 s each on 16 vCPUs (AMD EPYC, AMD EPYC 9755, Intel Xeon).", "r²SCAN+rVV10 single point in our DFT code, with a search for lower electronic states, 16 runs (100 to 105 atoms): 89 to 973 s each on 16 vCPUs (AMD EPYC, AMD EPYC 9755, Intel Xeon).", "search for low forms with the learned potential PET-MAD and D3(BJ), 5 runs (100 to 105 atoms): 1,442 to 3,853 s each on 16 vCPUs (AMD EPYC, Intel Xeon).", "search for low forms with the learned potential PET-MAD and D3(BJ) (105 atoms): 1,984 s on 32 vCPUs (AMD EPYC).", "rev-vdW-DF2 single point in our DFT code, with a search for lower electronic states, 4 runs (100 to 105 atoms): 50 to 147 s each on 16 vCPUs (AMD EPYC, AMD EPYC 9755).", "RPBE single point in our DFT code, with a search for lower electronic states, 4 runs (100 to 105 atoms): 32 to 88 s each on 16 vCPUs (AMD EPYC, AMD EPYC 9755, Intel Xeon).", "HSE06-D3(BJ) single point in our DFT code, with a search for lower electronic states (105 atoms): 20 s on one H200.", "ωB97M-V single point in our DFT code, with a search for lower electronic states (105 atoms): 47 s on one H200.", "HSE06-D3(BJ) single point in our DFT code, with a search for lower electronic states (105 atoms): 19 s on one H100.", "ωB97M-V single point in our DFT code, with a search for lower electronic states (105 atoms): 56 s on one H100.", "search for a molecule's low forms with the learned potential OrbMol-v2, 6 runs (2 to 5 atoms): 13 to 21 s each on 8 vCPUs (AMD EPYC, Intel Xeon).", "r²SCAN+rVV10 relaxation of a molecule in our DFT code, with the learned potential OrbMol-v2 choosing the steps, 6 runs (2 to 5 atoms): 10 to 37 s each on 16 vCPUs (AMD EPYC).", "r²SCAN+rVV10 single point of a molecule in our DFT code, with a search for lower electronic states, 6 runs (2 to 5 atoms): 32 to 98 s each on 8 vCPUs (AMD EPYC).", "rev-vdW-DF2 single point of a molecule in our DFT code, with a search for lower electronic states, 6 runs (2 to 5 atoms): 16 to 39 s each on 8 vCPUs (AMD EPYC).", "RPBE single point of a molecule in our DFT code, with a search for lower electronic states, 6 runs (2 to 5 atoms): 8 to 19 s each on 8 vCPUs (AMD EPYC).", "HSE06-D3(BJ) single point of a molecule in our DFT code, with a search for lower electronic states, 5 runs (2 to 5 atoms): 19 to 42 s each on 8 vCPUs (AMD EPYC).", "ωB97M-V single point of a molecule in our DFT code, with a search for lower electronic states, 4 runs (2 to 5 atoms): 66 to 215 s each on 8 vCPUs (AMD EPYC).", "HSE06-D3(BJ) single point in our DFT code, with a search for lower electronic states, 2 runs (100 atoms): 699 to 877 s each on 16 vCPUs (Intel Xeon).", "ωB97M-V single point in our DFT code, with a search for lower electronic states, 2 runs (100 atoms): 3,264 to 3,282 s each on 16 vCPUs (Intel Xeon).", "a run of our DFT code that needed more memory (5 atoms): 107 s on 8 vCPUs (AMD EPYC).", "ωB97M-V single point of a molecule in our DFT code, with a search for lower electronic states (5 atoms): 19 s on one H200.", "HSE06-D3(BJ) single point of a molecule in our DFT code, with a search for lower electronic states (5 atoms): 11 s on one H200.", "ωB97M-V single point of a molecule in our DFT code, with a search for lower electronic states (5 atoms): 17 s on one H100."]}